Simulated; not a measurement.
{"formula": "YN", "space_group": "Fm-3m", "property": "an insulator's quasiparticle gap, with spin–orbit coupling", "method": {"name": "G₀W₀ with spin–orbit coupling, starting from the crystal as relaxed in r²SCAN", "program": "dft", "run_in": "G₀W₀ with spin–orbit coupling", "as_run": ["G₀W₀ from r²SCAN, by the DFT code, on the structure that r²SCAN relaxed in the DFT code, with the screening's full dependence on frequency and without phonons. Each band edge is then moved as spin–orbit coupling moves it in r²SCAN."], "by_quantity": ["band gap, least direct gap: G₀W₀ from r²SCAN, plus r²SCAN's shift by spin–orbit coupling"], "in_general": "One step of many-body perturbation theory corrects the band edges, usually r²SCAN's. With elements beyond Ni, each then moves as spin–orbit coupling moves it in r²SCAN. Excitons and phonons are left out. On 23 heavy-atom crystals it missed measured gaps by 0.2 eV on average and 0.9 at worst, mostly too wide. Beyond those, CsF's was 0.8 too narrow. Copper's filled d levels make gaps about 1 eV too narrow, probably partly because our basis is incomplete. The DFT code calculates the quasiparticle levels, and r²SCAN's with and without the coupling. Our own scripts extrapolate the first in plane waves and k-points, interpolate them onto the crystal's denser bands, and add the coupling's effect.", "caveats": ["No parameter was fitted to measurement, but r²SCAN is G₀W₀'s usual start here because it came nearest to measured gaps in tests, which may have included this crystal."]}, "notes": ["G₀W₀ from r²SCAN, by the DFT code, on the structure that r²SCAN relaxed in the DFT code, with the screening's full dependence on frequency and without phonons. Each band edge is then moved as spin–orbit coupling moves it in r²SCAN."], "values": {"band_gap_by_G₀W₀_plus_r²SCAN's_shift_by_spin–orbit_coupling_in_eV": 1.1, "least_direct_gap_by_G₀W₀_plus_r²SCAN's_shift_by_spin–orbit_coupling_in_eV": 1.52, "excess_of_the_least_direct_gap_over_the_band_gap_by_G₀W₀_plus_r²SCAN's_shift_by_spin–orbit_coupling_in_eV": 0.42}, "structure": {"cell": {"a": 4.896}, "sites": [["Y", "4a", 0, 0, 0], ["N", "4b", 0.5, 0.5, 0.5]], "relaxed_in": "r²SCAN", "starting_structure": "a measured one from the Crystallography Open Database"}, "notes_on_the_results": {"notes": ["Band gap in G₀W₀, with spin–orbit coupling: 1.10 eV, indirect, from Γ to X. The least direct gap is 1.52 eV, at X. Without the coupling the band gap is 1.12 eV. The steps and the error that follow are of that gap.", "In r²SCAN, G₀W₀'s two edge states lie 0.58 eV apart. With bare exact exchange in place of r²SCAN's exchange and correlation they would lie 7.4 eV apart, so screening takes back 6.3 eV. The quasiparticles' weights Z are 0.74 at the top and 0.79 at the bottom.", "Convergence: 512 k-points, with the screening and the empty bands cut off at 100 eV, give an unconverged 0.66 eV. Extrapolating the mesh, from 216 and 512 points, changes that by +0.05 eV. Extrapolating the basis, by runs with harder PAW files and cutoffs of up to 600 eV on a coarser mesh, changes it by +0.41 eV. The numerical error is about ±0.07 eV, mostly from the basis."], "on_the_method": {"caveats": ["The numerical error is about ±0.07 eV, mostly from the basis."], "uncertainty_of_the_calculation": {"band gap": "0.07 eV"}}}, "run_times": {"this_calculation": ["G₀W₀@r²SCAN quasiparticle energies with their ground state, 6 runs (2 atoms): from 2 s (16 k-points, 75 bands, 100 eV screening cutoff) to 55 s (8×8×8 k-mesh, 75 bands, 100 eV screening cutoff) on 4 vCPUs (AMD EPYC), summing to 2.0 min.", "r²SCAN single point with band energies (2 atoms, 9×9×9 k-mesh, bands at 13 k-points): 1 s on 4 vCPUs (AMD EPYC).", "r²SCAN+SOC single point with band energies (2 atoms, 8×8×8 k-mesh, with a search for the band edges over many further k-points): 4 s on 4 vCPUs (AMD EPYC).", "Together these used 8.4 vCPU-minutes."]}}